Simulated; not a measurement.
{"defect": "As in place of Ga (an antisite)", "place": "3.5 Å into the GaAs from interface 1, the (001) interface of GaAs under In₀.₅Ga₀.₅P", "stack": "In₀.₅Ga₀.₅P on GaAs(001)", "series": ["As on the Ga site of GaAs in a stack of In₀.₅Ga₀.₅P on GaAs(001), by its depth at interface 1, the (001) interface of GaAs under In₀.₅Ga₀.₅P"], "model": "The clean cell has 192 atoms and is 11.3 × 11.3 Å in the plane. It repeats 18 Å of GaAs and 16 Å of In₀.₅Ga₀.₅P, with no vacuum. The cell is a coherent (001) superlattice of 18 Å of GaAs and 16 Å of In₀.₅Ga₀.₅P, with GaAs's r²SCAN lattice constant in the plane (a = 5.668 Å). The In₀.₅Ga₀.₅P is compressed by 0.2%. An alloy is ordered, so that each site's four neighbours have their sublattice's mean composition, and its band edges differ somewhat from a random one's. Both interfaces have Ga–P bonds. It was built from the ideal lattices, and r²SCAN relaxed its atoms and its period.", "method": "Plane-wave PAW DFT in our DFT code, with waves that fade out about a cutoff of 510 eV and end at 561, the one k-point (¼, ¼, ¼) and 0.01 eV of Gaussian smearing. The meta-GGA r²SCAN and the screened hybrid HSE06 each relaxed all the atoms, at a fixed lattice. The learned potential PET-MAD, which knows no charge, relaxed 46 starts near this site and proposed 16 forms. Rough neutral single points, and then the relaxed states' orbitals, suggested which charges could be stable with the Fermi level between about -0.2 and 1.5 eV on HSE06's scale below. No charge past ±4 was tried, nor past ±2 in a cell that differs from the clean one only by an O atom or an added H. r²SCAN relaxed the likeliest forms, and some that were built by rule, with the charge +2, +1, 0, −1 or −2. In each charge that it held, it also relaxed any new form among the lowest two that another learned potential found from those forms and 32 or more distortions. That search had two rounds, whose starts and forms are counted together, repeats included. The second had more and other distortions, and handed up to twice as many forms to r²SCAN. HSE06 relaxed the lowest of them and further starts, with the charge +2, +1, 0, −1 or −2. Each charge's lowest state was then solved again, in every functional, with a free spin and a search for lower electronic states. A charge counts only if it stays at the defect. Its periodic images are removed by this study's own solution of Komsa and Pasquarello's model, with a Gaussian charge and a fitted dipole between layers of calculated permittivity, lined up at the far atoms. As a check, HSE06 relaxed each state again in a cell of twice the area, without that search. A layer's band edges are calculated apart, in the same functional on a k-mesh, and lined up by the potential at its inner atoms. They are the bulk material's, and lack a thin layer's confinement, though a monolayer's are those of the lone sheet. A crystal's have r²SCAN's shift from spin–orbit coupling, which nothing else has, and a glass's lie in the tails of its bands. No energy has vibrations or temperature.", "known_errors": "Against 10 measured levels of dangling bonds at Si and SiC under SiO₂, HSE06 was 0.58 eV off on average (28% of the gap). That failed our check, as it did no better between like cases than predicting no change. On Si its +1/0 levels were on average 0.31 eV too low (28%), and its 0/−1 levels 0.13 eV too high (12%). On SiC those of a C adatom over a second-layer C, which may not be the measured centre, were 2.01 eV too high (62%). Against 46 measured levels of main-group defects in bulk crystals, placed in the middle of such stacks' channels, HSE06 gave a value for 43, and was 0.13 eV off on average (7% of the gap). That missed our marks, but beat predicting no change between like cases. Against 24 measured levels of transition metals placed likewise, HSE06 was 0.18 eV off on average (13% of the gap). That passed our check. Against 7 measured valence offsets of heterojunctions, HSE06 was 0.12 eV off on average (23% of their size). That missed our marks, but beat predicting no change between like cases. HSE06's isotropic hyperfine couplings were a median of 22% from 9 measured ones. That missed our marks, but beat predicting no change between like cases. A 4×4 k-mesh moved r²SCAN's formation energies of seven defects by up to 0.03 eV (about 1%) in a stack on Si that is 12 Å wide, and a Si vacancy's by 0.18 eV (about 5%) in one of 11 Å. The search for forms had one round unless the method says two, and it can miss a lower one, above all in a glass. After one round, a harder search put some charge over 0.1 eV lower in r²SCAN in 18 of 70 random defects, by 0.55 eV on average (19% of those formation energies) and up to 1.3. After two, a third round did so in 8 of 50 others, by 0.47 eV on average (23% of those formation energies) and up to 1.0. A state with fewer than two unpaired electrons had our DFT code's light search for lower electronic states, and its standard one lowered none of 180 such states. In 139 defects, VASP's r²SCAN levels on the same structures differed by 0.02 eV on average (0.8% of the first layer's HSE06 gap).", "conventions": "Edges, levels and orbitals count from each functional's own valence edge of GaAs, where that layer comes nearest to the defect. A formation energy has the Fermi level there, and exchanges atoms with grey As and α-Ga. A solid element has its r²SCAN structure, with rVV10 for As, a dense k-mesh, and no spin unless it's Cr, Mn, Fe, Co or Ni. A hybrid's energy for a metal is a doubtful zero, as the program often warned there of an unstable state, and its search lowered Co and Ni by 0.1 to 0.3 eV an atom. Atoms keep their numbers in the clean stack. The near atoms' places count from the defect's centre, with z across the layers. Each is at its periodic image nearest that, so a bond may cross the cell's edge. An IAO charge is an atom's charge in our DFT code's intrinsic atomic orbitals. A distortion includes any shift of whole layers against each other, which so small a cell can exaggerate.", "the_site_in_the_clean_stack_in_HSE06": {"atoms": [{"atom": "Ga85", "bonds_angstrom": ["As 2.460", "As 2.461", "As 2.461", "As 2.461"], "bond_angles_degrees": [108.3, 109.3, 109.3, 109.5, 109.5, 110.9], "iao_charge": 0.09}]}, "band_edges_eV": {"HSE06": {"GaAs": {"valence": 0.0, "conduction": 1.25}, "In₀.₅Ga₀.₅P": {"valence": -0.35, "conduction": 1.4}}, "HISS": {"GaAs": {"valence": 0.0, "conduction": 1.62}, "In₀.₅Ga₀.₅P": {"valence": -0.38, "conduction": 1.76}}, "TASK": {"GaAs": {"valence": 0.0, "conduction": 1.56}, "In₀.₅Ga₀.₅P": {"valence": -0.33, "conduction": 1.79}}, "r²SCAN": {"GaAs": {"valence": 0.0, "conduction": 0.85}, "In₀.₅Ga₀.₅P": {"valence": -0.31, "conduction": 1.05}}, "G₀W₀ from HSE06, in the bulk crystal, on HSE06's scale, with no like correction to the defect's levels": {"known_error": "G₀W₀'s edges aren't shown to be better than the hybrids'. It has no vertex terms or vibrations, its gap of Si is 1.41 eV, or 26% over the 1.12 measured at room temperature, and a start from r²SCAN made seven crystals' gaps 6 to 15% narrower.", "GaAs": {"valence": -0.58, "conduction": 0.91}, "In₀.₅Ga₀.₅P": {"valence": -0.95, "conduction": 1.04}}}, "lowest held charges as the Fermi level rises through the gap of GaAs": {"HSE06": ["+2", "+1", "0"], "HISS": ["+2", "+1", "0"], "TASK": ["+2", "+1", "0"], "r²SCAN": ["+2", "+1", "0"]}, "charge_transition_levels": [{"charges": "+2/+1", "eV": {"HSE06": 0.31, "HISS": 0.48, "TASK": 0.24, "r²SCAN": 0.05}, "against GaAs": {"in the gap": ["HSE06", "HISS", "TASK", "r²SCAN"]}, "in_HSE06": {"both_charges_can_be_the_lowest": true, "mass_weighted_distortion_angstrom_root_u": 1.9, "from the edges of GaAs, eV": {"over_valence": 0.31, "under_conduction": 0.94}, "from the edges of In₀.₅Ga₀.₅P, eV": {"over_valence": 0.66, "under_conduction": 1.1}, "at the fixed atoms of charge +2": {"vertical_level_eV": 0.48, "relaxation_energy_eV": 0.17}, "at the fixed atoms of charge +1": {"vertical_level_eV": 0.14, "relaxation_energy_eV": 0.16}, "eV in a cell of twice the area": 0.33}}, {"charges": "+1/0", "eV": {"HSE06": 0.67, "HISS": 0.88, "TASK": 0.65, "r²SCAN": 0.43}, "against GaAs": {"in the gap": ["HSE06", "HISS", "TASK", "r²SCAN"]}, "in_HSE06": {"both_charges_can_be_the_lowest": true, "mass_weighted_distortion_angstrom_root_u": 1.6, "from the edges of GaAs, eV": {"over_valence": 0.67, "under_conduction": 0.57}, "from the edges of In₀.₅Ga₀.₅P, eV": {"over_valence": 1.03, "under_conduction": 0.73}, "at the fixed atoms of charge +1": {"vertical_level_eV": 0.8, "relaxation_energy_eV": 0.13}, "at the fixed atoms of charge 0": {"vertical_level_eV": 0.55, "relaxation_energy_eV": 0.13}, "eV in a cell of twice the area": 0.71}}], "U = E(q+1) + E(q−1) − 2E(q), in eV, by q": {"+1": {"HSE06": 0.37, "HISS": 0.4, "TASK": 0.41, "r²SCAN": 0.39}, "0": {"r²SCAN": 0.99}}, "charge_states": [{"charge": "+2", "formation_energy_eV": {"HSE06": 1.55, "HISS": 1.41, "r²SCAN": 1.95}, "in_HSE06": {"net_spin_moment_mu_B": 0, "atoms": [{"atom": "As193", "bonds_angstrom": {"As73": 2.477, "As78": 2.477, "As93": 2.479, "As90": 2.479}, "bond_angles_degrees": [107.8, 109.3, 109.3, 109.4, 109.5, 111.5], "iao_charge": 0.3}], "new_bonds_angstrom": {"As73–As193": 2.48, "As78–As193": 2.48, "As90–As193": 2.48, "As93–As193": 2.48}, "largest_move_of_a_host_atom_angstrom": {"within 5 Å": 0.07, "beyond": 0.04}, "localised_orbitals": [{"eV": 0.45, "spin": "both", "filling": 0.0, "share_on_the_near_atoms": 0.73, "largest_shares": {"As73": 0.13, "As78": 0.13, "As193": 0.12, "As90": 0.11}}], "included_correction_for_periodic_images_eV": 0.11, "near_atoms_angstrom": {"As193": [0.0, 0.0, 0.03], "As78": [1.42, -1.41, -1.43], "As73": [-1.42, 1.41, -1.43], "As93": [1.44, 1.45, 1.43], "As90": [-1.45, -1.45, 1.43], "Ga84": [2.85, -2.85, 0.04], "Ga81": [-2.85, 2.85, 0.04], "Ga99": [2.85, -0.05, 2.86], "Ga97": [-2.85, 0.05, 2.86], "Ga69": [0.06, 2.85, -2.86], "Ga70": [-0.06, -2.85, -2.86], "Ga67": [2.85, 0.06, -2.87], "Ga83": [2.86, 2.86, -0.07], "Ga65": [-2.85, -0.06, -2.87], "Ga82": [-2.86, -2.86, -0.07], "Ga101": [-0.05, 2.85, 2.9], "Ga102": [0.05, -2.85, 2.9]}}, "change of HSE06's formation energy in a cell of twice the area, eV": 0.0}, {"charge": "+1", "formation_energy_eV": {"HSE06": 1.85, "HISS": 1.89, "r²SCAN": 1.99}, "in_HSE06": {"net_spin_moment_mu_B": 1, "atoms": [{"atom": "As193", "bonds_angstrom": {"As93": 2.53, "As90": 2.53, "As78": 2.558, "As73": 2.558}, "bond_angles_degrees": [109.2, 109.2, 109.5, 109.5, 109.6, 109.8], "iao_charge": 0.22}], "new_bonds_angstrom": {"As73–As193": 2.56, "As78–As193": 2.56, "As90–As193": 2.53, "As93–As193": 2.53}, "largest_move_of_a_host_atom_angstrom": {"within 5 Å": 0.11, "beyond": 0.03}, "hirshfeld_spins": {"As73": 0.17, "As78": 0.17, "As90": 0.12, "As93": 0.12}, "hyperfine_couplings_MHz": [{"atom": "As193", "isotope": "As-75", "isotropic": 2792.9, "principal_values": [2780.4, 2797.4, 2801.0]}, {"atom": "As73", "isotope": "As-75", "isotropic": 240.9, "principal_values": [178.2, 179.7, 364.9]}, {"atom": "As78", "isotope": "As-75", "isotropic": 240.7, "principal_values": [177.9, 179.5, 364.5]}, {"atom": "As93", "isotope": "As-75", "isotropic": 96.3, "principal_values": [51.5, 52.3, 185.1]}], "localised_orbitals": [{"eV": 0.18, "spin": "up", "filling": 1.0, "share_on_the_near_atoms": 0.73, "largest_shares": {"As73": 0.14, "As78": 0.14, "As193": 0.11, "As93": 0.1}}, {"eV": 0.78, "spin": "down", "filling": 0.0, "share_on_the_near_atoms": 0.72, "largest_shares": {"As73": 0.13, "As78": 0.13, "As193": 0.11, "As90": 0.1}}], "included_correction_for_periodic_images_eV": 0.02, "near_atoms_angstrom": {"As193": [0.0, 0.0, 0.02], "As90": [-1.46, -1.47, 1.47], "As93": [1.46, 1.47, 1.47], "As78": [1.48, -1.47, -1.46], "As73": [-1.48, 1.48, -1.46], "Ga82": [-2.85, -2.85, -0.04], "Ga83": [2.85, 2.85, -0.04], "Ga97": [-2.85, 0.04, 2.86], "Ga99": [2.85, -0.03, 2.86], "Ga70": [-0.02, -2.86, -2.86], "Ga65": [-2.86, -0.02, -2.86], "Ga69": [0.02, 2.86, -2.86], "Ga67": [2.86, 0.03, -2.86], "Ga84": [2.87, -2.86, 0.02], "Ga81": [-2.86, 2.87, 0.02], "Ga102": [0.04, -2.85, 2.89], "Ga101": [-0.03, 2.86, 2.89]}}, "change of HSE06's formation energy in a cell of twice the area, eV": 0.02}, {"charge": "0", "formation_energy_eV": {"HSE06": 2.53, "HISS": 2.77, "r²SCAN": 2.42}, "in_HSE06": {"net_spin_moment_mu_B": 0, "atoms": [{"atom": "As193", "bonds_angstrom": {"As90": 2.569, "As93": 2.57, "As73": 2.614, "As78": 2.615}, "bond_angles_degrees": [108.0, 109.2, 109.3, 109.5, 109.6, 111.1], "iao_charge": 0.17}], "new_bonds_angstrom": {"As73–As193": 2.61, "As78–As193": 2.61, "As90–As193": 2.57, "As93–As193": 2.57}, "largest_move_of_a_host_atom_angstrom": {"within 5 Å": 0.18, "beyond": 0.04}, "localised_orbitals": [{"eV": 0.58, "spin": "both", "filling": 1.0, "share_on_the_near_atoms": 0.73, "largest_shares": {"As73": 0.15, "As78": 0.15, "As193": 0.11, "As93": 0.1}}], "included_correction_for_periodic_images_eV": 0.0, "near_atoms_angstrom": {"As193": [0.0, 0.0, 0.0], "As90": [-1.46, -1.48, 1.51], "As93": [1.46, 1.48, 1.51], "As73": [-1.53, 1.52, -1.48], "As78": [1.52, -1.53, -1.48], "Ga83": [2.83, 2.83, -0.02], "Ga82": [-2.84, -2.84, -0.02], "Ga99": [2.85, -0.02, 2.86], "Ga97": [-2.85, 0.02, 2.86], "Ga69": [-0.01, 2.86, -2.85], "Ga67": [2.86, -0.01, -2.86], "Ga70": [0.01, -2.86, -2.86], "Ga65": [-2.86, 0.01, -2.86], "Ga102": [0.02, -2.85, 2.89], "Ga101": [-0.02, 2.85, 2.89], "Ga84": [2.88, -2.88, -0.01], "Ga81": [-2.88, 2.88, -0.01]}}, "change of HSE06's formation energy in a cell of twice the area, eV": 0.05, "higher_forms_without_the_electronic_search": {"r²SCAN": [{"eV_higher": 0.39, "net_spin_moment_mu_B": 0, "new_bonds_angstrom": {"As73–As193": 2.46, "As90–As193": 2.46, "As93–As193": 2.46}}]}}], "to_add_to_HSE06's_formation_energies_eV": {"with Ga from GaAs that is in equilibrium with the element As": -0.93, "with As from GaAs that is in equilibrium with the element Ga": 0.93}, "HSE06's levels beyond that range, without the electronic search, eV": {"0/−1": 1.65, "0/−2": 1.67}, "agreement_of_the_functionals": {"formation_energies_of_one_sign": "3 of 3"}, "run_times": ["r²SCAN relaxation in our DFT code (192 atoms): 93 s on 16 vCPUs (AMD EPYC).", "search of the defect's forms with the learned potential PET-MAD, 2 runs (192 atoms): 93 to 130 s each on 16 vCPUs (Intel Xeon).", "r²SCAN single point with a search for lower states in our DFT code (192 atoms): 129 s on 32 vCPUs (AMD EPYC).", "r²SCAN rough single points on the proposed forms in our DFT code, 2 runs (192 atoms): 237 to 299 s each on 16 vCPUs (AMD EPYC 9755).", "r²SCAN relaxation in our DFT code, 28 runs (192 atoms): 11 to 27 s each on one H100.", "relaxations with a learned potential, and not DFT, 10 runs (192 atoms): 5 to 10 s each on one shared H100.", "r²SCAN single point with a search for lower states in our DFT code, 5 runs (192 atoms): 15 to 22 s each on one H100.", "HSE06 relaxation in our DFT code (192 atoms): 200 s on 32 vCPUs (AMD EPYC).", "HSE06 single point with a search for lower states in our DFT code (192 atoms): 57 s on one H200.", "HSE06 relaxation in our DFT code, 9 runs (192 to 384 atoms): 18 to 109 s each on one H100.", "HSE06 single point with a search for lower states in our DFT code, 7 runs (192 atoms): 50 to 56 s each on one H100.", "HISS single point with a search for lower states in our DFT code, 3 runs (192 atoms): 62 to 68 s each on one H100.", "HISS single point with a search for lower states in our DFT code (192 atoms): 77 s on one H200.", "TASK single point with a search for lower states in our DFT code, 3 runs (192 atoms): 14 to 19 s each on one H100.", "TASK single point with a search for lower states in our DFT code (192 atoms): 100 s on 32 vCPUs (AMD EPYC)."]}